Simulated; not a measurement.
{"formula": "V2FeNi5", "space_group": "Pbam", "property": "magnetic ground state among collinear orders", "method": {"name": "r²SCAN", "program": "dft", "known_error": "On metals of V to Ni other than oxides and halides in our tests, it told rightly whether a magnet has a net moment or is an antiferromagnet in 82 of 96, made strong magnets' net moments 14% too large on average, and gave moments to 13 of 22 that have no magnetic order. Its competing phases and elements may have used any of our builds. Put on one zero, their energies agreed within 0.13 meV per atom in nine of ten, but about one magnetic run in fifty ended in another state."}, "notes": ["The moments are spins alone, and a site's is that within a sphere whose radius is about 0.4 of its atom's shortest bond.", "A label such as Ni1 counts that element's sites, in the structure's order.", "The polarisation is averaged over about 0.1 eV.", "Moments that are too large can reverse the polarisation's sign, as they do in iron.", "r²SCAN puts the magnetic metals Cr, Fe and Co too low in energy beside many of their compounds, so one that has been made can seem unstable, most of all where that element is among its competing phases.", "In our tests r²SCAN made most magnetic metals' net moments too large, a few by over half. A weak moment can be several times too large, and even a large one may not be real."], "caution": "Some of these results are doubtful; see the notes after them.", "structure": {"cell": {"a": 5.044, "b": 10.092, "c": 3.497}, "sites": [["V", "4g", 0.2451, 0.1252, 0], ["Fe", "2b", 0, 0, 0.5], ["Ni", "2d", 0, 0.5, 0.5], ["Ni", "4g", 0.2428, 0.3744, 0], ["Ni", "4h", 0.0096, 0.7501, 0.5]], "relaxed_in": "r²SCAN", "starting_structure": "a calculated one from the Alexandria database"}, "values": {"magnetic_order": "ferrimagnetic", "kind_of_order_is_decided_in_this_method": true, "net_moment_μB_per_formula_unit": 0.26, "magnetisation_T": 0.034, "site_moments_μB": {"V": 1.19, "Fe": -2.47, "Ni1": -0.05, "Ni2": -0.08, "Ni3": 0.04}, "spin_polarisation_at_fermi_level_percent": 92, "list_of_orders": [{"order": "the ground state's order (spins opposed in all of the Fe–V pairs at 2.49 Å, none of the Fe–Fe pairs at 3.50 Å, none of the V–V pairs at 3.56 Å and none of the Fe–Fe pairs at 5.04 Å)", "energy_meV_per_magnetic_atom": 0}, {"order": "spins opposed in all of the Fe–V pairs at 2.49 Å, none of the Fe–Fe pairs at 3.50 Å, all of the V–V pairs at 3.56 Å and none of the Fe–Fe pairs at 5.04 Å", "energy_meV_per_magnetic_atom": 59}, {"order": "spins opposed in all of the Fe–V pairs at 2.49 Å, none of the Fe–Fe pairs at 3.50 Å, half of the V–V pairs at 3.56 Å and all of the Fe–Fe pairs at 5.04 Å (0.9 μB on V)", "energy_meV_per_magnetic_atom": 65}]}, "ground_state": {"method": "r²SCAN", "program": "dft", "energy_above_hull_meV_per_atom": 51}, "notes_on_the_results": {"notes": ["By their coarse meshes of k-points, the list's energies can be several meV off.", "Spins are opposed in all of the Fe–V pairs at 2.49 Å and in none of the Fe–Fe pairs at 3.50 Å.", "This is the lowest state found from 27 collinear starts. The list's distances and energies, per V or Fe atom, are from rougher runs with fewer k-points, on the structure relaxed from parallel spins. Some spins of a parallel start turned over by themselves, so there is no relaxed parallel state to compare with. The list leaves out further states, from +122 up."]}}